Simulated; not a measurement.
{"formula": "Ca3Ga2N4", "space_group": "C2/c", "property": "point defect", "of": {"defect": "interstitial H"}, "method": {"name": "HSE06 supercell at one k-point, with the atoms held where r²SCAN left them after a search in PBEsol, and corrected for its size", "program": "VASP 6.6.1, with our DFT code for the band gap and the permittivities, and pydefect 0.10.1 for the correction", "known_error": "Hydrogen's levels were 0.09 eV from measured ones on average in eight semiconductors, though in wide gaps it came out deep where a shallow state is also seen."}, "notes": ["Charges from +1 to −1 were calculated, in a supercell of 72 atoms whose images lie 10.0 Å apart. There, at one mean-value k-point, away from Γ, VASP relaxed twelve defect structures with PBEsol, and then, with r²SCAN, the best at each charge that the defect held. A relaxation stops, often at its first step in the second functional, once it is predicted to gain under 4 meV more in the first or 8 meV in the second, and that gain is counted. One that runs out of steps may have up to 50 meV left. The size correction (after Kumagai and Oba) uses a static permittivity of 16 to 23 by axis.", "Only its likeliest places were calculated, so a lower one may have been missed. Only the nearest neighbours are listed, so longer bonds may be left out.", "The remaining notes are on the crystal's structure and ground state.", "The gap in r²SCAN is typically 20 to 30% too narrow, by our tests."], "caution": "Some of these results are doubtful; see the notes after them.", "structure": {"cell": {"a": 10.628, "b": 8.321, "c": 5.553, "beta": 91.19}, "sites": [["Ca", "4e", 0, 0.1016, 0.25], ["Ca", "8f", 0.1163, 0.3647, 0.5449], ["Ga", "8f", 0.203, 0.1192, 0.9054], ["N", "8f", 0.1178, 0.325, 0.0185], ["N", "8f", 0.158, 0.0812, 0.568]], "relaxed_in": "r²SCAN", "starting_structure": "a measured one from the Crystallography Open Database"}, "values": {"host_band_gap_eV": 3.18, "stable_charges": [1, -1], "transition_levels": [{"charges": "+1/-1", "above_valence_band_eV": 2.07, "below_conduction_band_eV": 1.11}]}, "ground_state": {"method": "r²SCAN", "program": "our DFT code", "energy_above_hull_meV_per_atom": 0, "magnetic_order": "none"}, "notes_on_the_results": {"notes": ["VASP then ran HSE06 on four of the defect's structures and on the perfect cell, with the atoms held. Those are the states that were stable in r²SCAN or might become so, and the hybrid hasn't tested any other charge. The valence-band top is the perfect cell's highest level, moved by r²SCAN's step from its k-point to the true top, and the gap of 3.2 eV is HSE06's by our DFT code.", "As the Fermi level rises through the gap, the defect's charge goes from +1 to −1. (+1/−1) lies 2.07 eV above the valence-band top and 1.11 eV below the conduction-band bottom. It takes more than one electron at once (negative U), and there the charge 0 lies 0.99 eV higher.", "Counting from the valence-band top, the study from r²SCAN's energies, in the same gap, has (+1/−1) at 1.98 eV.", "At a charge of +1, it has 1 N at 1.03 Å. At a charge of −1, it has 4 Ca at 2.04 to 2.16 Å and 2 N at 2.46 Å.", "HSE06 often makes so wide a gap too narrow, by a few tenths of an eV or, in the widest, by over 2 eV, so levels may lie further from one edge or both than is given, and one just inside the true gap may be missed."]}, "run_times": {"this_property": ["Our DFT code, r²SCAN single point (18 atoms, 36 k-points): 9 s on 4 vCPUs (AMD EPYC).", "Our DFT code, HSE06 single point (18 atoms, 36 k-points): 60 s on 16 vCPUs (AMD EPYC).", "Our DFT code, r²SCAN single point with band energies (18 atoms, 90 k-points, bands at 4 k-points): 18 s on 4 vCPUs (AMD EPYC).", "Our DFT code, r²SCAN DFPT Γ-point phonons, permittivity and Born charges with their ground state (18 atoms, 72 k-points, further k-points of its own for the field's response): 47 s on 16 vCPUs (AMD EPYC).", "pydefect, finite-size charge corrections, 20 runs: 2 to 7 s each on 4 vCPUs, summing to 61 s.", "Its runs, timed or not, include those on the perfect crystal, and the semilocal search for the defect's structures."]}}